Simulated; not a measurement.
{"series": "adsorption of a growth species, as the crystal changes (reaction: AlCH₃(g) → AlCH₃*; face: (11-20); cover: none)", "what_changes": "the crystal", "about": "These values are gathered from the members' own records, and the series may have further members that aren't given here. A pair of members is compared in the methods that have both. The methods disagree on it if two put it in opposite orders, each by more than any stated margin, and it's otherwise too close to tell if one is within that margin. Signs are counted likewise. A percentage is null where the mean size is within the margin. Agreement between methods doesn't show that they're right.", "quantities": [{"quantity": "the adsorption energy, in eV", "methods_and_checks": ["Plane-wave PAW DFT on slabs in VASP 6.6.1, with no zero-point terms. A learned potential proposed the structures, r²SCAN+rVV10 converged them, and any other method is a single point on those. This sort of step hasn't been checked against measurements. Where 17 of our saddles' energies from the gas were set against experiments, mostly for small molecules on silicon and metals, r²SCAN+rVV10 was off by 0.38 eV on average (70% of their mean size), and too low in 16. On the same structures the error was 0.30 eV (55%) in rev-vdW-DF2, 0.28 eV (51%) in RPBE. These checks, and any counts of repeated searches, are from calculations in our DFT code, another code. On our DFT code's structures for 81 cases, VASP's barriers and energies differed from that code's by a mean 0.016 eV in r²SCAN+rVV10 (1.4% of their mean size), by 0.009 eV or less in HSE06-D3(BJ) and RPBE (under 1%), and by 0.031 eV in rev-vdW-DF2 (3%). In the 38 quickest of 64 cases that were repeated whole, r²SCAN+rVV10's values differed by a median 0.013 eV (1%). But three of those searches ended with another path or site, and had values up to fourfold, or 1.5 eV, apart. RPBE has no dispersion term, so can put a state that dispersion binds, as it does a large adsorbed molecule, far too high. The methods' agreement is therefore also counted without it."], "members": [{"member": "AlN", "r²SCAN+rVV10": -3.14, "HSE06-D3(BJ)": -3.19, "rev-vdW-DF2": -2.82, "RPBE": -2.02}, {"member": "GaN", "r²SCAN+rVV10": -3.14, "HSE06-D3(BJ)": -3.08, "rev-vdW-DF2": -2.72, "RPBE": -1.86}], "agreement": {"margin": 0.03, "all methods but RPBE": {"on_each_member's_sign": {"agree": 2, "disagree": 0}, "on_each_pair's_order": {"agree": 0, "disagree": 0, "too_close_to_tell": 1}}, "all methods": {"on_each_member's_sign": {"agree": 2, "disagree": 0}, "on_each_pair's_order": {"agree": 0, "disagree": 0, "too_close_to_tell": 1}}, "HSE06-D3(BJ) against r²SCAN+rVV10": {"on_each_member's_sign": {"agree": 2, "disagree": 0}, "on_each_pair's_order": {"agree": 0, "disagree": 0, "too_close_to_tell": 1}, "mean_difference": 0.005, "mean_absolute_difference_as_percent_of_the_mean_size": 1.8, "mean_absolute_difference_in_changes_between_members_as_percent_of_their_mean_size": null}, "rev-vdW-DF2 against r²SCAN+rVV10": {"on_each_member's_sign": {"agree": 2, "disagree": 0}, "on_each_pair's_order": {"agree": 0, "disagree": 0, "too_close_to_tell": 1}, "mean_difference": 0.37, "mean_absolute_difference_as_percent_of_the_mean_size": 11.8, "mean_absolute_difference_in_changes_between_members_as_percent_of_their_mean_size": null}, "RPBE against r²SCAN+rVV10": {"on_each_member's_sign": {"agree": 2, "disagree": 0}, "on_each_pair's_order": {"agree": 0, "disagree": 0, "too_close_to_tell": 1}, "mean_difference": 1.2, "mean_absolute_difference_as_percent_of_the_mean_size": 38.2, "mean_absolute_difference_in_changes_between_members_as_percent_of_their_mean_size": null}}}]}